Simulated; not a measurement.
{"fragment": "Al(N(CH3)2)3", "formula": "AlC6H18N3", "covered_by": "dmap*, 4 in the cell, or 2.2 a nm²", "abbreviations": {"dmap": "1-dimethylamino-2-propoxide, C5H12NO"}, "face": "θ-CuAl₂(001)", "about": "Part of a network of reactions for the thermal atomic layer deposition of CuAl2 on itself. The slab was cut from the crystal at rev-vdW-DF2's lattice (a = 6.044, c = 4.870 Å), and is 7.1 Å thick, with its lowest 55% of atoms held and Al outermost. In rev-vdW-DF2 it had the lowest surface energy of 29 endings of 9 low-index faces that aren't polar, each in its smallest cell, at chemical potentials midway between those of the film's equilibria with its two neighbouring solids. In rev-vdW-DF2's tests of this slab with Cl, CO and an adatom, a finer k-mesh than the energies' moved an energy of adsorption by up to 0.07 eV (5.8%), a wider cell (where the site was the same) by 0.02 eV (1.8%), and more held layers by 0.10 eV (8.0%), where the percentages are of those energies' mean size. The film is taken to be this form of the crystal, though it may grow in another, or be amorphous.", "method": "Plane-wave PAW DFT in our DFT code. rev-vdW-DF2 made the structures and vibrations, from starts that learned potentials proposed, and r²SCAN+rVV10, optB88-vdW and RPBE are single points on those structures. optB88-vdW is close kin to rev-vdW-DF2, so their agreement shows little. RPBE has no dispersion, so it binds large fragments too weakly, to the slab and to each other. A star marks what is adsorbed. Energies are electronic, with no zero-point energy unless they say so. PET-MAD ran with D3 dispersion. The slab is Al80Cu30, with its lowest 60 atoms held, in a cell of 1.83 nm² by 30 Å, with a dipole correction. Its k-mesh is 2×2 shifted for structures and 3×3 for energies, which are extrapolated from a Gaussian smearing of 0.2 eV. Each energy had a search for lower electronic states. rev-vdW-DF2's also tested for a magnet, and the other methods have spin only where it found one. In a bond or a structure the slab's atoms are marked (s) and the layer's (l), and z is from the slab's highest atom under the layer alone. Atoms count as bonded within 1.22 times the sum of their covalent radii plus 0.1 Å, and hollows of different stacking aren't told apart. Wavenumbers are with the slab held still, so by the reduced mass the stretch of a bond to one of its atoms is too low, by up to about half where that atom is much the lighter. The layer is held still too, so the stretch of a heavy atom's bond to one of its light atoms can be several times too low. The layer's copies are spectators, and whatever the equation names is added to them. Every structure has that same count, which stay whole on the slab but are arranged anew, and its energy is taken against the layer alone, as its own search arranged it, which needn't be the lowest way. What is added can squeeze the spectators into the rest of a small cell, which can cost more than on a wide face at this coverage. Only a metal atom that is added, bare or in a complex, may bond to spectators, and not if one of its ligands is their like. Any other bond to one counts as another species, and so as another step. Whether such a layer would form, or last at a process's temperature, isn't tested here.", "the_layer_alone_in_rev-vdW-DF2": {"copies_by_their_bonds": {"N to 1 Al; O to 2 Al": 2, "O to 2 Al": 1, "N to 1 Al; O to 1 Al": 1}, "it_rebuilds_the_face": "It moves atoms of the slab by up to about 0.8 Å."}, "known_errors": ["Against 9 binding energies of H, O and small molecules on Ru, Rh and Ir, derived from measurements, the mean absolute error was 0.33 eV (29% of the mean size) in rev-vdW-DF2, 0.49 (43%) in r²SCAN+rVV10, 0.33 (29%) in optB88-vdW and 0.29 (25%) in RPBE. In rev-vdW-DF2, all of them were too strong. RPBE's error is mostly that of NH₃ and two alkanes, which it binds too weakly or not at all. In rev-vdW-DF2, 7 differences between them of over 0.2 eV (0.61 on average) were 25% off, and 100% had the right sign. So rev-vdW-DF2 missed our pass mark (0.2 eV and 25%, with differences under 50% off and 85% right in sign). Trends between faces are barely tested. No measured case had a halogen, a precursor or a large ligand, or was on Mo or a compound.", "In all 26 whole reactions that were checked against tabulated enthalpies (of metal halides, carbonyls and RuO₄), all four methods put the way from the gaseous precursor to the film too far uphill, by a mean 1.6 to 1.9 eV a molecule (47% to 57% of the mean size). Their spread doesn't show this error, and how it's shared among the steps is unknown.", "That check is of clean faces. Among spectators only two values were checked, water's binding among O on Ru and CO's barrier to burning among O on Rh (with 0.44 of a layer, against the measured 0.5), and the mean absolute error was 0.18 eV (20% of the mean size) in rev-vdW-DF2, 0.33 (37%) in r²SCAN+rVV10, 0.18 (21%) in optB88-vdW and 0.27 (30%) in RPBE. These are too few for a pass.", "A lower arrangement may exist. A fragment that is no step's reactant has seldom had such a start.", "Of 161 random states and tops on covered faces, a search twice as long from another seed found one lower by over 0.1 eV for 29 (18%), by 1.12 eV at most, and only a higher one for 25. It found one for 1 of the 2 that had none.", "In 14 random cases with no spin in the narrower cells, VASP's r²SCAN+rVV10 gave the saddles' heights over their two ends within 0.008 eV of this program's on average (1.0% of their mean size), and 0.04 eV at worst."], "search": "The learned potential PET-MAD relaxed 112 starts, and then 64 changes to the lowest. The starts brought the free molecule down onto the layer or into a hole in it, or took its poses from the clean face, so a lower form may lie behind a barrier. Some were set aside, as one of the slab's atoms left its site (3 starts); a spectator broke up (2 starts). Another learned potential relaxed the lowest again. DFT relaxed 4 of the proposed structures.", "reaction": "Al(N(CH3)2)3(g) → Al(N(CH3)2)3*", "its_energy_eV": {"covered": {"rev-vdW-DF2": -1.12, "r²SCAN+rVV10": -1.52, "optB88-vdW": -1.35, "RPBE": 1.26, "range": "2.78 eV, 212% of their mean size (0.40 eV without RPBE)", "signs": "differ, but only by RPBE's"}, "clean": {"rev-vdW-DF2": -2.69, "r²SCAN+rVV10": -2.92, "optB88-vdW": -2.8, "RPBE": -1.07}}, "rise_from_the_clean_face_eV": {"rev-vdW-DF2": 1.56, "r²SCAN+rVV10": 1.4, "optB88-vdW": 1.44, "RPBE": 2.33, "range": "0.93 eV, 55% of their mean size (0.16 eV without RPBE)", "signs": "agree"}, "in_rev-vdW-DF2": {"bonded": "Al to 3 Al; N to 1 Al (×2)", "bonded_on_the_clean_face": "Al to 3 Al; N to 1 Al (×2)", "bonds_to_the_slab_Å": {"Al1–Al(s)": [2.65, 2.88, 3.1], "N6–Al(s)": [2.08], "N15–Al(s)": [2.02]}, "own_bonds_Å": {"Al1–N6": 1.95, "C2–N6": 1.47, "N6–C7": 1.48, "Al1–N15": 1.96, "C11–N15": 1.47, "N15–C16": 1.47, "Al1–N24": 1.84, "C20–N24": 1.45, "N24–C25": 1.45}, "bader_charge_e": "not given, as its basins were doubtful", "work_function_eV": {"the_layer_alone": 2.15, "with_it": 2.35}, "to_the_nearest_spectators_Å": ["H14–H(l) 1.98", "H21–H(l) 2.11", "H17–H(l) 2.15"], "structure_Å": "Al1 0.00 0.00 1.90; C2 -2.93 0.17 2.65; H3 -2.71 0.09 3.73; H4 -3.83 0.80 2.52; H5 -3.19 -0.82 2.27; N6 -1.81 0.73 1.89; C7 -1.66 2.15 2.28; H8 -0.78 2.58 1.79; H9 -1.56 2.26 3.37; H10 -2.55 2.74 1.95; C11 -1.25 -2.63 2.51; H12 -1.35 -2.29 3.56; H13 -1.08 -3.72 2.51; H14 -2.19 -2.45 1.97; N15 -0.15 -1.96 1.81; C16 1.10 -2.52 2.35; H17 1.17 -3.59 2.06; H18 1.98 -2.01 1.93; H19 1.13 -2.44 3.45; C20 2.29 0.28 3.62; H21 2.73 1.10 4.22; H22 2.56 -0.67 4.14; H23 2.79 0.27 2.64; N24 0.86 0.44 3.46; C25 0.22 0.52 4.76; H26 -0.87 0.61 4.67; H27 0.42 -0.38 5.39; H28 0.58 1.39 5.35; Al(s) -0.19 -1.96 -0.20; Al(s) -2.25 0.64 -0.14; Al(s) 0.77 0.79 -0.51; H(l) -4.10 -2.62 2.49; H(l) 2.34 2.72 2.92; H(l) 2.63 -4.56 3.31"}, "run_times": ["a search for a fragment's layers with the learned potential PET-MAD (300 atoms): 11,188 s on 16 vCPUs (AMD EPYC).", "anneals by molecular dynamics, and relaxations with a learned potential, and not DFT (186 atoms): 157 s on one shared H100.", "relaxations with a learned potential, and not DFT, 2 runs (186 to 214 atoms): 2 to 3 s each on one shared H100.", "rev-vdW-DF2 relaxation of a slab in our DFT code, 9 runs (186 to 214 atoms): 207 to 670 s each on 16 vCPUs (AMD EPYC, Intel Xeon).", "rev-vdW-DF2 single point on a slab in our DFT code, with a search for lower electronic states, 3 runs (186 atoms): 87 to 308 s each on 16 vCPUs (AMD EPYC, Intel Xeon).", "a search for a fragment's poses with the learned potential PET-MAD (138 atoms): 2,027 s on 16 vCPUs (AMD EPYC).", "a search for a fragment's poses among spectators with the learned potential PET-MAD (214 atoms): 4,384 s on 16 vCPUs (Intel Xeon).", "a run of our DFT code that needed more memory (186 atoms): 440 s on 16 vCPUs (AMD EPYC).", "rev-vdW-DF2 single point on a slab in our DFT code, with a search for lower electronic states, 3 runs (186 to 214 atoms): 171 to 410 s each on 32 vCPUs (AMD EPYC, Intel Xeon).", "r²SCAN+rVV10 single point on a slab in our DFT code, with a search for lower electronic states, 2 runs (186 atoms): 252 to 386 s each on 16 vCPUs (AMD EPYC, Intel Xeon).", "optB88-vdW single point on a slab in our DFT code, with a search for lower electronic states, 2 runs (186 atoms): 106 to 148 s each on 16 vCPUs (AMD EPYC).", "RPBE single point on a slab in our DFT code, with a search for lower electronic states, 2 runs (186 atoms): 84 to 217 s each on 16 vCPUs (AMD EPYC, Intel Xeon).", "rev-vdW-DF2 force constants of an adsorbate by finite differences in our DFT code, 5 runs (214 atoms): 983 to 3,862 s each on 16 vCPUs (AMD EPYC, Intel Xeon).", "r²SCAN+rVV10 single point on a slab in our DFT code, with a search for lower electronic states, 2 runs (214 atoms): 167 to 170 s each on 32 vCPUs (AMD EPYC).", "optB88-vdW single point on a slab in our DFT code, with a search for lower electronic states, 2 runs (214 atoms): 67 to 68 s each on 32 vCPUs (AMD EPYC).", "RPBE single point on a slab in our DFT code, with a search for lower electronic states, 2 runs (214 atoms): 57 s each on 32 vCPUs (AMD EPYC).", "rev-vdW-DF2 relaxation with a molecule's height held in our DFT code, with the learned potential PET-MAD choosing the steps, 2 runs (214 atoms): 380 to 857 s each on 16 vCPUs (AMD EPYC, Intel Xeon)."]}